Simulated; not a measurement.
{"formula": "K2InCl5·H2O", "space_group": "Pnma", "property": "refractive index and optical absorption", "method": {"name": "r²SCAN by independent particles, moved to HSE06's gap, without excitons, local fields, phonons or spin–orbit coupling", "program": "dft", "known_error": "In our tests on 54 crystals with direct gaps over 1.2 eV, it missed the refractive index measured below the gap by 3% on average, while Abbe numbers were about a quarter too high, and absorption near the edge was often only half the measured."}, "notes": ["The remaining notes are on the crystal's structure and ground state.", "The gap in r²SCAN is typically 20 to 30% too narrow, by our tests."], "values": {"refractive_index_at_long_wavelengths": 1.64, "electronic_permittivity": 2.69, "refractive_index_at_589_nm": 1.66, "refractive_index_at_589_nm_by_polarisation": {"along a": 1.65, "along b": 1.68, "along c": 1.66}, "birefringence_at_long_wavelengths": 0.031, "birefringence_at_589_nm": 0.032, "abbe_number": 43, "onset_of_direct_absorption_at_1_per_μm_eV": 5.4, "onset_above_band_gap_eV": 0.32, "onset_of_direct_absorption_at_10_per_μm_eV": 5.97, "direct_absorption_at_589_nm_per_μm": 0, "efficiency_of_an_ideal_solar_cell_0.5_μm_thick_by_direct_absorption_percent": 0.0}, "structure": {"cell": {"a": 14.017, "b": 9.55, "c": 7.54}, "sites": [["K", "8d", 0.1522, 0.002, 0.1205], ["In", "4c", 0.3906, 0.25, 0.1911], ["O", "4c", 0.0223, 0.25, 0.4655], ["H", "8d", 0.0424, 0.1677, 0.5333], ["Cl", "4c", 0.2439, 0.25, 0.3782], ["Cl", "4c", 0.2935, 0.25, 0.9108], ["Cl", "4c", 0.4939, 0.25, 0.4662], ["Cl", "8d", 0.1033, 0.4876, 0.6945]], "relaxed_in": "r²SCAN", "starting_structure": "a measured one from the Crystallography Open Database"}, "ground_state": {"method": "r²SCAN", "program": "dft", "energy_above_hull_meV_per_atom": 0, "magnetic_order": "none"}, "notes_on_the_results": {"notes": ["Every transition is moved up by 0.82 eV, which makes the least direct gap 5.08 eV, as in HSE06. That is also its band gap.", "The transition across r²SCAN's least direct gap, at Γ, is forbidden or nearly so: its Kane energy 2|p|²/m is under 0.01 eV. The first transition at that point whose mean Kane energy is 1 eV or more lies 0.36 eV higher.", "Direct absorption that is under 1 per μm, but can still matter in a thick piece, begins at the least direct gap of 5.08 eV.", "Some polarisation reaches 1 per μm at 5.35 eV, and at 5.45 eV all of them do, a spread of 0.11 eV. By axis, it is first reached at 5.35 eV along a, 5.45 eV along b and 5.42 eV along c.", "Up to 12 eV, the mean ε₂, smoothed by 0.1 eV, has peaks of 1.3 at 6.5 eV, 2.6 at 8.4 eV and 4.4 at 9.6 eV.", "The onsets share the error of HSE06's gap. In our tests on crystals other than halides to which it gave 4 to 6 eV, HSE06 missed 14 measured band gaps by 0.4 eV on average, nearly always too narrow, and 28 edges of absorption by as much, either way."]}, "run_times": {"this_property": ["HSE06 single point with band energies (44 atoms, 4 k-points, bands at 6 k-points): 33 s on 32 vCPUs (AMD EPYC).", "r²SCAN single point with independent-particle optics (44 atoms, 16 k-points, 334 bands, k·p interpolation between the k-points): 4.2 min on 4 vCPUs (AMD EPYC).", "r²SCAN single point with independent-particle optics (44 atoms, 16 k-points, 1 k-point for the optics, 95 empty bands): 28 s on 16 vCPUs (AMD EPYC).", "Together these used 42 vCPU-minutes."]}}